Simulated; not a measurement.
{"formula": "MgCuP", "space_group": "Pnma", "property": "point defect", "of": {"defect": "P vacancy"}, "method": {"name": "r²SCAN supercell at one k-point, searched from several starting structures in PBEsol, corrected for its size, and set against HSE06's band edges", "program": "VASP 6.6.1, with our DFT code for the band edges and the permittivity, and pydefect 0.10.1 for the correction", "known_error": "Seven anion vacancies' levels were 0.6 eV from measured ones on average; formation energies were 0.5 eV off for Schottky and Frenkel pairs, nearly all in halides, and a like calculation of neutral oxygen vacancies was 0.8 eV off."}, "notes": ["Charges from +3 to −1 were calculated, in a supercell of 48 atoms whose images lie 9.6 Å apart. There, at one mean-value k-point, away from Γ, VASP relaxed ten defect structures with PBEsol, and then, with r²SCAN, the best at each charge that the defect held. A relaxation stops, often at its first step in the second functional, once it is predicted to gain under 4 meV more in the first or 8 meV in the second, and that gain is counted. One that runs out of steps may have up to 50 meV left. The size correction (after Kumagai and Oba) uses a static permittivity of 20 to 23 by axis.", "Aligned by the mean electrostatic potential, HSE06's valence-band top lies 0.41 eV below r²SCAN's, and its conduction-band bottom 0.12 eV below r²SCAN's, whose gap is 0.21 eV with the supercell's settings. Unless it is said below, a deep level stays put while those edges move, so its depth changes by that edge's shift."], "caution": "Some of these results are doubtful; see the notes after them.", "values": {"host_band_gap_eV": 0.49, "stable_charges": [1, 0], "transition_levels": [{"charges": "+1/0", "above_valence_band_eV": 0.46, "below_conduction_band_eV": 0.04}], "formation_energy_with_fermi_level_at_valence_band_top_eV": {"+1": 2.06, "0": 2.52}, "formation_energy_with_fermi_level_in_mid_gap_eV": 2.31, "growth_for_these_energies": {"favours_the_defect": "most", "chemical_potentials_from_elements_at_0_K_eV": {"P": -0.48}, "in_equilibrium_with": ["elemental Cu", "solid Mg₃P₂ from the Materials Project"]}, "opposite_growth": {"chemical_potentials_from_elements_at_0_K_eV": {"P": -0.21}, "in_equilibrium_with": ["solid Mg₃P₂ from the Materials Project", "solid CuP₂ from the Materials Project"], "adds_to_formation_energy_eV": 0.27}, "unpaired_electrons": {"+1": 0, "0": 1}}, "structure": {"cell": {"a": 6.494, "b": 3.824, "c": 7.089}, "sites": [["Mg", "4c", 0.0311, 0.25, 0.1802], ["Cu", "4c", 0.1253, 0.25, 0.5615], ["P", "4c", 0.2537, 0.25, 0.8785]], "relaxed_in": "r²SCAN", "starting_structure": "a calculated one from the Materials Project"}, "ground_state": {"method": "r²SCAN", "program": "our DFT code", "energy_above_hull_meV_per_atom": 0, "magnetic_order": "none"}, "notes_on_the_results": {"notes": ["At a charge of 0 the electron has a wide orbital made of the band's own states, so that electron's energy is counted from the conduction-band bottom, and moves with it from r²SCAN to HSE06.", "At a charge of +1, its 4 nearest Cu (at first 2.40 to 2.45 Å away) move by up to 0.1 Å outwards and 0.1 Å inwards, and its 5 nearest Mg (at first 2.58 to 2.75 Å away) move by under 0.05 Å on average. At a charge of 0, with one unpaired electron, its 4 nearest Cu (at first 2.40 to 2.45 Å away) move by under 0.05 Å on average, and its 5 nearest Mg (at first 2.58 to 2.75 Å away) move about 0.1 Å inwards.", "With the Fermi level at the valence-band top, the formation energy is 3.17 eV at a charge of −1. By these runs that charge is never stable, and in a larger cell the defect may not keep it.", "The remaining notes are on the crystal's structure and ground state.", "In r²SCAN, a gap as narrow as this crystal's is often half the real one, or less."]}, "run_times": {"this_property": ["Our DFT code, r²SCAN single point (12 atoms, 54 k-points): 8 s on 4 vCPUs (AMD EPYC).", "Our DFT code, HSE06 single point with band energies (12 atoms, 108 k-points, bands at 3 k-points): 89 s on 16 vCPUs (AMD EPYC).", "Our DFT code, r²SCAN single point with band energies (12 atoms, 108 k-points, bands at 4 k-points): 9 s on 4 vCPUs (AMD EPYC).", "Our DFT code, r²SCAN DFPT Γ-point phonons, permittivity and Born charges with their ground state (12 atoms, 128 k-points, 432-point k-mesh for the density and further k-points of its own for the field's response): 1.9 min on 16 vCPUs (AMD EPYC).", "pydefect, finite-size charge corrections, 9 runs: 2 to 3 s each on 4 vCPUs (AMD EPYC), summing to 21 s.", "Its runs, timed or not, include those on the perfect crystal, and any on an element, but not those behind its hull of competing phases."]}}